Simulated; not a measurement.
{"formula": "C8H10", "space_group": "P2_1/c", "property": "Bader charges", "method": {"name": "r²SCAN+rVV10, with Bader's analysis of the density", "program": "our DFT code", "known_error": "In our tests on over 100 crystals, our DFT code's and VASP's mean charges of an element differed by 0.01 e in the median, and by about 0.3 e at most, in perchlorates, where our DFT code's match a calculation with all the electrons."}, "notes": ["Sites are numbered by element in the order of the structure's list, and are given only where an element's atoms differ by 0.05 e or more.", "A Bader charge is not an oxidation state: in a salt it's usually smaller, and in an alloy it also counts how the atoms share the space.", "Our own script averages the atoms' charges, and gives any maximum of the density on a bond between two like atoms of a non-metal or metalloid to those atoms.", "The remaining notes are on the crystal's structure and ground state.", "In a crystal of molecules, the gap in r²SCAN+rVV10 was typically 35 to 45% narrower than by G₀W₀ in our tests."], "structure": {"cell": {"a": 5.417, "b": 14.311, "c": 8.666, "beta": 115.91}, "sites": [["C", "4e", 0.012, 0.1162, 0.4154], ["C", "4e", 0.0401, 0.1786, 0.165], ["C", "4e", 0.1549, 0.1654, 0.3416], ["C", "4e", 0.1855, 0.5955, 0.7112], ["C", "4e", 0.2204, 0.6436, 0.4412], ["C", "4e", 0.2481, 0.5817, 0.1885], ["C", "4e", 0.3396, 0.6537, 0.6332], ["C", "4e", 0.3632, 0.5959, 0.3649], ["H", "4e", 0.0252, 0.1205, 0.8341], ["H", "4e", 0.1007, 0.1055, 0.5528], ["H", "4e", 0.1543, 0.2162, 0.1085], ["H", "4e", 0.1769, 0.5217, 0.6768], ["H", "4e", 0.2835, 0.6011, 0.851], ["H", "4e", 0.3346, 0.7271, 0.6676], ["H", "4e", 0.363, 0.5442, 0.1323], ["H", "4e", 0.3569, 0.1937, 0.4219], ["H", "4e", 0.4331, 0.069, 0.0551], ["H", "4e", 0.4448, 0.1324, 0.8111]], "relaxed_in": "r²SCAN+rVV10", "starting_structure": "a measured one from the Crystallography Open Database"}, "values": {"mean_charges_e": {"C": -0.03, "H": 0.03}, "charges_of_unlike_sites_e": {"C1": -0.05, "C2": -0.05, "C3": -0.05, "C4": -0.01, "C5": -0.02, "C6": -0.05, "C7": 0.03, "C8": -0.06, "H1": 0.0, "H2": 0.04, "H3": 0.05, "H4": 0.02, "H5": 0.0, "H6": 0.03, "H7": 0.05, "H8": 0.04, "H9": 0.04, "H10": -0.01}, "mean_basin_volumes_Å3": {"C": 10.6, "H": 6.6}}, "ground_state": {"method": "r²SCAN+rVV10", "program": "our DFT code", "energy_above_hull_meV_per_atom": 100, "magnetic_order": "none"}, "notes_on_the_results": {"notes": ["The remaining notes are on the crystal's structure and ground state.", "Its volume ends 9% smaller than in the measured structure from which it began. The calculation leaves out thermal and zero-point expansion."]}, "run_times": {"this_property": ["Our DFT code, r²SCAN+rVV10 single point with Bader charges (72 atoms, 72 k-points): 38 s on 16 vCPUs (Intel Xeon)."]}}